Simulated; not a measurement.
{"series": "The step along [1-12] between (110) terraces, on the (5 3 -1) faces of fcc crystals", "what_changes": "the crystal", "about": "These values are gathered from the members' own records, and the series may have further members that aren't given here. A pair of members is compared in the methods that have both. The methods disagree on it if two put it in opposite orders, each by more than any stated margin, and it's otherwise too close to tell if one is within that margin. Signs are counted likewise. A percentage is null where the mean size is within the margin. Agreement between methods doesn't show that they're right.", "quantities": [{"quantity": "the step's energy, in meV/Å", "methods_and_checks": [{"for": ["Cu", "Rh"], "about": "Single points in VASP on PBEsol's structures, each stretched to the method's own bulk lattice, at 0 K and with no reconstruction. The slabs are about 18 Å thick, with 0.3 eV of smearing. The method missed our check against 13 measured step energies: r²SCAN+rVV10 was within 20% on Cu, Ag, Pt and Pb, but far off on TiN(111) and Nb(110). Its dipoles were 28% and 76% under two measured ones."}, {"for": ["Ir"], "about": "Single points in VASP on PBEsol's structures, each stretched to the method's own bulk lattice, at 0 K and with no reconstruction. The slabs are about 24 Å thick, with 0.3 eV of smearing. The method missed our check against 13 measured step energies: r²SCAN+rVV10 was within 20% on Cu, Ag, Pt and Pb, but far off on TiN(111) and Nb(110). Its dipoles were 28% and 76% under two measured ones."}], "members": [{"member": "Cu", "note": "The thinner slab moves PBEsol's dipole of 0.014 debye by 0.011, so the dipoles are only rough.", "r²SCAN+rVV10": 42.7, "PBEsol": 39.4, "RPBE": 27.9, "LDA": 42.7}, {"member": "Ir", "r²SCAN+rVV10": 74.5, "PBEsol": 74.0, "RPBE": 60.0, "LDA": 75.8}, {"member": "Rh", "note": "In r²SCAN+rVV10, spin lowers the thinner slab by 11 meV for each period of step, so that method's values, which are without spin, aren't of its lowest state. The other methods weren't tried with spin. The thinner slab moves PBEsol's dipole of -0.021 debye by 0.011, so the dipoles are only rough.", "r²SCAN+rVV10": 71.5, "PBEsol": 70.0, "RPBE": 55.5, "LDA": 73.3}], "agreement": {"margin": 3.0, "all methods": {"on_each_member's_sign": {"agree": 3, "disagree": 0}, "on_each_pair's_order": {"agree": 2, "disagree": 0, "too_close_to_tell": 1}}, "PBEsol against r²SCAN+rVV10": {"on_each_member's_sign": {"agree": 3, "disagree": 0}, "on_each_pair's_order": {"agree": 2, "disagree": 0, "too_close_to_tell": 1}, "mean_difference": -1.77, "mean_absolute_difference_as_percent_of_the_mean_size": 2.8, "mean_absolute_difference_in_changes_between_members_as_percent_of_their_mean_size": 8.8}, "RPBE against r²SCAN+rVV10": {"on_each_member's_sign": {"agree": 3, "disagree": 0}, "on_each_pair's_order": {"agree": 2, "disagree": 0, "too_close_to_tell": 1}, "mean_difference": -15.1, "mean_absolute_difference_as_percent_of_the_mean_size": 24.0, "mean_absolute_difference_in_changes_between_members_as_percent_of_their_mean_size": 4.7}, "LDA against r²SCAN+rVV10": {"on_each_member's_sign": {"agree": 3, "disagree": 0}, "on_each_pair's_order": {"agree": 2, "disagree": 0, "too_close_to_tell": 1}, "mean_difference": 1.03, "mean_absolute_difference_as_percent_of_the_mean_size": 1.6, "mean_absolute_difference_in_changes_between_members_as_percent_of_their_mean_size": 5.7}}}, {"quantity": "the step's dipole, in debye for each period", "methods_and_checks": [{"for": ["Cu", "Rh"], "about": "Single points in VASP on PBEsol's structures, each stretched to the method's own bulk lattice, at 0 K and with no reconstruction. The slabs are about 18 Å thick, with 0.3 eV of smearing. The method missed our check against 13 measured step energies: r²SCAN+rVV10 was within 20% on Cu, Ag, Pt and Pb, but far off on TiN(111) and Nb(110). Its dipoles were 28% and 76% under two measured ones."}, {"for": ["Ir"], "about": "Single points in VASP on PBEsol's structures, each stretched to the method's own bulk lattice, at 0 K and with no reconstruction. The slabs are about 24 Å thick, with 0.3 eV of smearing. The method missed our check against 13 measured step energies: r²SCAN+rVV10 was within 20% on Cu, Ag, Pt and Pb, but far off on TiN(111) and Nb(110). Its dipoles were 28% and 76% under two measured ones."}], "members": [{"member": "Cu", "note": "The thinner slab moves PBEsol's dipole of 0.014 debye by 0.011, so the dipoles are only rough.", "r²SCAN+rVV10": 0.013, "PBEsol": 0.014, "RPBE": 0.011, "LDA": 0.015}, {"member": "Ir"}, {"member": "Rh", "note": "In r²SCAN+rVV10, spin lowers the thinner slab by 11 meV for each period of step, so that method's values, which are without spin, aren't of its lowest state. The other methods weren't tried with spin. The thinner slab moves PBEsol's dipole of -0.021 debye by 0.011, so the dipoles are only rough.", "PBEsol": -0.021, "RPBE": -0.025, "LDA": -0.019}]}]}